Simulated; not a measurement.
{"film": "amorphous Ga–Zn oxide (Ga:Zn = 2:1)", "defect": "an oxygen vacancy", "method": "Plane-wave PAW DFT in VASP 6.6.1, with the potentials In_d, Ga_d_GW, Zn, O and H, at 450 eV, in a periodic amorphous cell of about 72 metal atoms, made self-consistent at the one k-point (¼, ¼, ¼). Each run begins with a rough one in PBEsol, which in a charged cell gives a BRMIX warning, as it starts from neutral atoms. Every run is a single point at a structure that r²SCAN relaxed in our DFT code, in a cell that a learned potential had quenched. A defect's structure is a minimum from a search about one site. It needn't be the lowest there, nor its charge the stable one. The cell has one defect for about 100 O, and a uniform background cancels any charge. Its O are matched to the perfect film's by the least movement, which also names any vacant site, and a distance from the defect is from the nearest of that site and its H. r²SCAN and LAK are meta-GGAs, and HSE06 is a screened hybrid. A shift is a core electron's binding energy, as XPS sees it, less its element's mean in the perfect cell. An initial-state shift has no hole, and is that of the depth of r²SCAN's 1s level, for the metals too. A shift with the hole comes from the cost in total energy of taking an electron from one atom's O 1s, In 3d, Ga 2p or Zn 2p shell and out of the cell, while the valence electrons relax, without spin, and the atoms and the other core electrons are held. That cost less the 1s level's depth is set against its mean over eight O, or two atoms of that metal, drawn at random from the perfect cell, and the difference is added to the initial-state shift. A defect's cell is aligned with the perfect one on the levels of the half of the atoms that lie furthest from the defect. The atoms described are any hydroxyl's O, the nearest metal to any H on metal and, where electrons are trapped, the nearby metal or pair of metals whose spheres gain most s electrons in r²SCAN. Beside an H, those must also match the metals that hold the electrons in our DFT code. If that leaves no O or no metal, the most changed one is added, which is that within 4 Å whose 1s level the defect moves most, up or down. In, Ga and Zn count as bonded to O within 2.65, 2.35 and 2.5 Å, and to H within 2.45, 2.2 and 2.25, and H to O within 1.3.", "film's_making": "The film is modelled by 8 cubic, periodic and stoichiometric cells of 168 atoms, with no surface and no hydrogen of their own. A learned potential cooled each from a melt, at 10 K/ps from 1,900 to 700 K, at no pressure. r²SCAN relaxed the cells to zero pressure, though a cube keeps a shear stress of about 1 GPa, and aged them: it put a vacancy (neutral, and +2) or a proton at each O, or a hydride beside each metal atom, relaxed, undid that and relaxed again, and kept any form that was over 0.04 eV lower with no O–O or metal–metal bond. A wider search can still find lower ones. A sputtered or ALD film isn't made so, and its structure may differ.", "known_errors": "An initial-state shift can have the wrong sign beside a defect: in our first 450 or so defects, r²SCAN's hole added 0.4 to 1.0 eV at a hydroxyl, and took 0.3 to 1.0 eV from a metal with trapped electrons, 0.2 ± 0.1 from a hydride's metal and 0.1 ± 0.2 from an O beside a vacancy. Beside a charged defect that was alone, with no free carriers, the shifts would be roughly 0.2 eV higher for each positive charge and lower for each negative one, which can be 100% of them, and that isn't added. The few drawn atoms leave the zero of the shifts with a hole unsure by about 0.04 eV, or 8% of a shift of 0.5 eV. In five defects' cells, a cutoff of 600 eV or four k-points moved r²SCAN's shifts by at most 0.01 eV, or 2% of their mean size. Between gases, such shifts were within about 5% of those of PySCF with all electrons, though each metal had only two or three gases. No larger cell was tried, and no second code has repeated a film.", "lab_check": "Against hydroxyls' measured O 1s shifts in eight crystalline hydroxides and oxyhydroxides, r²SCAN's were 14% (0.16 eV) off on average, mostly too small, which passes our bar of 25%. LAK's and HSE06's were 12% off. In amorphous InGaZnO₄, ZnGa₂O₄ and ZnAl₂O₄, seven separations of O 1s from a metal's line, less the same in that metal's own oxide, were 92% (0.23 eV) off in r²SCAN, which misses that bar, though the sources themselves scatter by 0.1 to 0.3 eV. The shifts of metal–metal bonds in GaSe and InSe had the right sign and were 33% too small, but are too few for a test. No shift at a vacancy or a hydride was checked.", "series": "XPS shifts: oxygen vacancies in amorphous Ga–Zn oxide (Ga:Zn = 2:1)", "cell": {"name": "cell 1, site 127", "atoms_with_no_defect": "Ga48 Zn24 O96", "side_Å": 12.83, "film's_density_g/cm³": 5.08}, "charge": "+2", "metals_about_the_vacant_site_in_the_perfect_film": "Ga2Zn", "atoms_within_4_Å_of_the_defect_or_described_below,_by_their_numbers_in_this_cell,_xyz_in_Å": "the vacant site: 0.00 0.00 0.00; O 73: -0.44 1.19 1.11; Ga 7: 1.09 1.50 0.12; O 125: 1.78 0.13 -0.81; Ga 28: -1.35 -0.40 1.46; Zn 66: 0.79 -1.46 -1.20; O 88: -0.84 -2.07 0.86; O 150: -1.36 -1.77 -1.70; O 81: 0.32 2.80 -1.05; O 163: -3.04 -0.18 0.68; Zn 63: -1.19 1.90 -2.23; O 157: -2.64 0.95 -1.52; O 80: 1.44 -1.72 2.36; Ga 8: -2.96 -0.87 -1.14; O 137: 2.02 -2.69 -0.42; O 161: -1.21 0.02 3.21; O 130: 2.25 2.37 1.24; Ga 33: -0.73 1.88 3.01; Ga 38: 0.18 -3.08 2.07; Ga 14: 2.74 -2.25 1.18; Ga 29: -1.86 -3.25 -0.35; O 110: 0.93 -1.95 -3.10; Zn 59: 3.72 -0.18 -0.72; O 108: 0.23 1.78 -3.48; Ga 43: -3.53 1.74 -0.02", "about_this_form": ["The film doesn't go back once this defect is undone, so its changes include a lasting rearrangement."], "atoms": [{"line": "O 1s of atom 161", "is": "the most changed O within 4 Å", "neighbours_(and_how_many_O_each_metal_has)": "Ga at 1.81 Å (4 O), Zn at 1.93 Å (4 O), Ga at 1.93 Å (5 O)", "from_the_defect_Å": 3.43, "in_the_perfect_film": "Ga at 1.83 Å (4 O), Ga at 1.89 Å (4 O), Zn at 2.02 Å (4 O)", "moved_from_there_Å": 0.47, "initial-state_shift_in_r²SCAN_eV": -0.47, "of_which_the_change_from_the_perfect_film_eV": -0.59, "shift_with_the_hole_eV": {"r²SCAN": -0.46, "LAK": -0.46, "HSE06": -0.46}}, {"line": "Ga 2p of atom 43", "is": "the most changed metal within 4 Å", "neighbours": "O at 1.89, 1.91, 1.92, 1.99 and 2.10 Å; nearest metal Zn at 2.73 Å", "from_the_defect_Å": 3.94, "in_the_perfect_film": "O at 1.85, 1.90, 1.94, 2.02 and 2.08 Å; nearest metal Zn at 2.84 Å", "moved_from_there_Å": 0.32, "initial-state_shift_in_r²SCAN_eV": 0.24, "of_which_the_change_from_the_perfect_film_eV": 0.34, "shift_with_the_hole_eV": {"r²SCAN": 0.15, "LAK": 0.22, "HSE06": 0.19}}], "other_atoms_within_4_Å": {"columns": "the atom (and its neighbours), its distance from the defect in Å, its initial-state shift in r²SCAN, and the change in that from the perfect film, in eV", "rows": ["O 73 (Ga3, was Ga2Zn) 1.69 0.12 0.39", "Ga 7 (4 O) 1.85 -0.17 -0.08", "O 125 (GaZn2) 1.96 -0.28 0.54", "Ga 28 (4 O) 2.03 -0.02 0.09", "Zn 66 (4 O) 2.05 -0.09 0.30", "O 88 (Ga3, was Ga2Zn) 2.40 0.46 0.35", "O 150 (Ga3Zn, was Ga3) 2.80 0.59 -0.32", "O 81 (Ga2Zn2) 3.00 0.50 0.17", "O 163 (Ga3Zn, was Ga2Zn) 3.12 0.29 -0.03", "Zn 63 (4 O) 3.16 0.08 -0.05", "O 157 (Ga2Zn) 3.19 -0.11 -0.05", "O 80 (Ga2Zn) 3.26 -0.39 -0.15", "Ga 8 (5 O, was 4 O) 3.29 0.16 -0.20", "O 137 (GaZn2) 3.39 -0.77 -0.26", "O 130 (Ga2Zn) 3.50 0.15 -0.09", "Ga 33 (5 O, was 4 O) 3.62 -0.08 0.09", "Ga 38 (4 O) 3.72 -0.27 -0.07", "Ga 14 (4 O) 3.74 -0.71 -0.26", "Ga 29 (5 O, was 4 O) 3.75 0.08 -0.18", "O 110 (Ga2Zn) 3.77 -0.01 -0.31", "Zn 59 (4 O) 3.79 -0.15 0.14", "O 108 (Ga2Zn) 3.91 -0.48 0.03"]}, "initial-state_shifts_in_r²SCAN_of_the_cell's_95_O": {"mean_change_from_the_perfect_film_of_the_13_within_4_Å_eV": -0.03, "greatest_eV": {"here": 0.83, "at_the_same_sites_in_the_perfect_film": 0.99}, "number_over_+0.8_eV": {"here": 1, "at_the_same_sites_in_the_perfect_film": 5}}, "rough_addition_to_the_shifts_beside_the_defect_if_it_were_alone,_with_no_background_or_free_carriers,_as_a_point_charge_in_the_film's_calculated_static_permittivity_eV": 0.5, "mean_seconds_for_one_hole_on_16_vCPUs,_with_the_last_two_starting_from_r²SCAN's_orbitals": {"the start in PBEsol": 226, "r²SCAN": 272, "LAK": 306, "HSE06": 2652}, "run_times": ["r²SCAN ground state, with core levels and field gradients, in VASP, 2 runs (167 to 168 atoms): 520 to 550 s each on 16 vCPUs (Intel Xeon).", "single points with a core hole in r²SCAN, then LAK, then HSE06, in VASP, 2 runs (167 atoms): 3,335 to 3,577 s each on 16 vCPUs (AMD EPYC).", "LAK ground state, with core levels and field gradients, in VASP (167 atoms): 761 s on 16 vCPUs (AMD EPYC).", "HSE06 ground state, with core levels and field gradients, in VASP (167 atoms): 2,486 s on 16 vCPUs (AMD EPYC)."]}